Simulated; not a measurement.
{"formula": "Ni3PdGe4", "space_group": "Pm", "property": "orbital make-up of the electronic states", "method": {"name": "r²SCAN, with Löwdin's projections of the states", "program": "our DFT code", "known_error": "In our tests on 61 crystals, our DFT code and VASP agreed within 0.05 eV on a centre and 1 point on a share nine times in ten, but another choice of orbitals often changes a share by 10 to 60% of itself, and typically moves a centre by 0.1 eV, or by 0.3 for an early metal's d and 0.7 for a metal's p."}, "notes": ["Our DFT code projects the states on free atoms' orbitals, made orthogonal by Löwdin's method, and our own script averages over energy, so counts and shares are approximate.", "A shell's centre is the mean energy of the middle 80% of its filled states, over all its element's atoms, and its marks are the means around their 10% and 90% points. Its count includes its share of the bonds, so a formally empty shell has one too.", "Energies are from the Fermi level, and states are counted down to −12 eV, or −17 for Ge 4s and Ge 4p. A shell may have gaps between its marks, so its centre is a mean and needn't be a level. Weight in a distant band can pull a mark far out, and the centre too.", "Densities of states are of both spins, and are converged to about 5%, except beside narrow peaks and in dips. Those at the Fermi level are averaged over about 0.1 eV, so beside a steep edge they take in its tail.", "The rest of the states lies in shells that aren't named, such as most elements' outer s, or in no orbital, as between the atoms. Most metals' empty p shells aren't projected on, so their neighbours' counts and shares take in part of that weight."], "values": {"filled_shells": {"Ni 3d": {"electrons_per_atom": 8.9, "centre_eV": -2.48, "lower_mark_eV": -4.1, "upper_mark_eV": -1.3}, "Pd 4d": {"electrons_per_atom": 9.2, "centre_eV": -4.26, "lower_mark_eV": -6.3, "upper_mark_eV": -2.3}, "Ge 4s": {"electrons_per_atom": 1.5, "centre_eV": -9.12, "lower_mark_eV": -11.7, "upper_mark_eV": -3.5}, "Ge 4p": {"electrons_per_atom": 2.8, "centre_eV": -4.09, "lower_mark_eV": -8.2, "upper_mark_eV": -1.2}}, "states_at_the_fermi_level_per_eV_per_atom": 0.3, "mean_states_per_eV_per_atom_in_ranges_from_the_fermi_level": {"−1.5 to 0 eV": 0.45, "−0.3 to 0 eV": 0.28, "0 to 0.3 eV": 0.33, "0 to 1.5 eV": 0.36}, "shares_at_the_fermi_level_percent": {"Ni 3d": 43, "Ge 4p": 36, "Ge 4s": 10, "Pd 4d": 6, "the rest": 4}, "states_at_the_fermi_level_per_eV_per_atom_of_its_element": {"Ni 3d": 0.34, "Pd 4d": 0.15, "Ge 4s": 0.061, "Ge 4p": 0.21}}, "structure": {"cell": {"a": 5.446, "b": 3.47, "c": 5.939, "beta": 90.22}, "sites": [["Ni", "1a", 0, 0, 0], ["Ni", "1a", 0.4914, 0, 0.891], ["Ni", "1b", 0.5034, 0.5, 0.5093], ["Pd", "1b", 0.0045, 0.5, 0.387], ["Ge", "1a", 0.3277, 0, 0.2737], ["Ge", "1a", 0.7987, 0, 0.6264], ["Ge", "1b", 0.1964, 0.5, 0.7894], ["Ge", "1b", 0.6869, 0.5, 0.0997]], "relaxed_in": "r²SCAN", "starting_structure": "a calculated one from the Open Quantum Materials Database"}, "ground_state": {"method": "r²SCAN", "program": "our DFT code", "energy_above_hull_meV_per_atom": 19, "magnetic_order": "none"}, "notes_on_the_results": {"notes": ["Within 1.5 eV of the Fermi level the density of states, per eV and atom and averaged over about 0.1 eV, is highest (0.98) at the lower end of that range. Within 1.5 eV of the Fermi level it is lowest (0.27) at −0.25 eV."]}, "run_times": {"this_property": ["Our DFT code, r²SCAN single point with density of states (8 atoms, 420 k-points, 2,508-point k-mesh for the density of states): 61 s on 16 vCPUs (AMD EPYC)."]}}